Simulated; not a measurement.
{"formula": "BeSe", "space_group": "P6_3/mmc", "property": "phonon spectrum", "method": {"name": "harmonic phonons by finite displacements in r²SCAN", "program": "Our DFT code for the forces and phonopy 4.13 for the interpolation, with our own scripts for the force constants and sums", "known_error": "In our tests of r²SCAN, 11 of 136 crystals with a measured structure had an imaginary mode, and in 7 crystals whose lowest mode was at 20i to 73i cm⁻¹, VASP's lay within 9 cm⁻¹ of it."}, "notes": ["The force constants are from frozen waves at 12 distinct wavevectors, on a superlattice that is at least 14 Å across.", "The LO–TO splitting is from Born charges and ε∞ found by perturbation theory in our DFT code with r²SCAN.", "The zone's boundary is listed only where a wave doubles the cell.", "The dispersion's lines are in the reciprocal axes of the conventional cell, and run from Γ up to the wave that doubles the primitive cell. A point with * is interpolated, which is least sure for the lowest branches, and can make a real mode imaginary. At ζ = 0 the longitudinal modes have their shift for that direction.", "A negative frequency is an imaginary one."], "caution": "Some of these results are doubtful; see the notes after them.", "structure": {"cell": {"a": 3.514, "c": 5.549}, "sites": [["Be", "2a", 0, 0, 0], ["Se", "2c", "1/3", "2/3", 0.25]], "relaxed_in": "r²SCAN", "starting_structure": "a calculated one from the Open Quantum Materials Database"}, "values": {"has_imaginary_modes": true, "most_imaginary_frequency_cm-1": -226, "most_imaginary_at": "Γ", "highest_frequency_cm-1": 514, "optical_frequencies_at_gamma_cm-1": [-226, -128, -128, 149, 149, 188, 188, 210, 514], "frequencies_at_zone_boundary_cm-1": {"M": [-190, -8, 82, 105, 123, 137, 179, 183, 185, 212, 217, 497], "A": [-51, -51, -51, -51, 157, 157, 188, 188, 188, 188, 444, 444], "L": [73, 73, 87, 87, 122, 122, 142, 142, 218, 218, 342, 342]}, "dispersion_cm-1": {"(ζ, 0, 0)": {"ζ = 0": [-226, -128, -128, 0, 0, 0, 149, 149, 187, 210, 455, 514], "ζ = 1/8*": [-219, -96, -88, 11, 28, 71, 152, 162, 174, 206, 444, 479], "ζ = 1/4": [-206, 30, 52, 86, 118, 124, 126, 172, 183, 193, 325, 486], "ζ = 3/8*": [-194, 48, 70, 84, 138, 154, 177, 179, 182, 192, 227, 495], "ζ = 1/2": [-190, -8, 82, 105, 123, 137, 179, 183, 185, 212, 217, 497]}, "(ζ, ζ, 0)": {"ζ = 0": [-226, -128, -128, 0, 0, 0, 149, 149, 187, 210, 455, 514], "ζ = 1/6*": [-199, 33, 71, 100, 106, 132, 150, 172, 187, 189, 339, 441], "ζ = 1/4": [-179, 66, 94, 111, 131, 163, 177, 192, 193, 200, 256, 368], "ζ = 1/3*": [-168, 97, 97, 100, 179, 183, 183, 196, 196, 203, 250, 250], "ζ = 1/2": [-190, -8, 82, 105, 123, 137, 179, 183, 185, 212, 217, 497]}, "(0, 0, ζ)": {"ζ = 0": [-128, -128, 0, 0, 0, 149, 149, 187, 187, 210, 360, 514], "ζ = 1/8*": [-121, -121, 6, 6, 47, 152, 152, 190, 190, 207, 367, 509], "ζ = 1/4": [-102, -102, -8, -8, 90, 160, 160, 195, 195, 197, 387, 495], "ζ = 3/8*": [-77, -77, -28, -28, 127, 174, 174, 180, 196, 196, 414, 472], "ζ = 1/2": [-51, -51, -51, -51, 157, 157, 188, 188, 188, 188, 444, 444]}}, "density_of_states": {"bin_width_cm-1": 40, "percent_of_modes": [3, 14, 15, 14, 20, 10, 2, 2, 3, 3, 2, 2, 1], "percent_imaginary": 9.0}, "mean_frequency_cm-1": null, "zero_point_energy_meV_per_atom": null, "vibrational_entropy_J_per_K_mol_atoms": null, "isochoric_heat_capacity_J_per_K_mol_atoms": null}, "measured": ["Measured on BeSe (F-43m): highest zone-centre phonon 501 cm⁻¹ (film, Raman scattering)."], "ground_state": {"method": "r²SCAN", "program": "our DFT code", "energy_above_hull_meV_per_atom": 565, "magnetic_order": "none"}, "notes_on_the_results": {"notes": ["There are imaginary modes at 9 of the 12 wavevectors that were calculated. The lowest calculated mode is 226i cm⁻¹ at Γ. It has 90% of its kinetic energy on Be and 10% on Se, and moves the atoms mostly along c. Be moves furthest. So the crystal would distort at 0 K, unless zero-point motion prevents it. Heat can make such a structure stable, which harmonic phonons can't show.", "The optical frequencies at Γ are without the shift of the longitudinal modes, which takes none above the highest.", "The sums over the modes don't count as values, since they need every mode to be real. With every imaginary mode, which is 9.0% of all, taken as a real one of the same size, the sums over the zone give a mean frequency of 169 cm⁻¹, a zero-point energy of 31.3 meV per atom, and at 298 K an entropy of 35.7 and a heat capacity of 23.3 J/(K·mol of atoms).", "The remaining notes are on the crystal's structure and ground state.", "The crystal lies 565 meV per atom above another structure of this formula, one from the Materials Project in space group F-43m.", "At its size, the gap in r²SCAN is typically 20 to 40% too narrow, by our tests, and can be under half the real one."]}, "run_times": {"this_property": ["Our DFT code, r²SCAN single point, 5 runs (4 atoms, 1,152 k-points): 6 to 28 s each on 4 vCPUs (AMD EPYC), summing to 1.7 min.", "Our DFT code, r²SCAN single point, 24 runs: from 14 s (8 atoms, 576 k-points) to 38 s (16 atoms, 288 k-points) on 16 vCPUs, summing to 8.5 min.", "Our DFT code, r²SCAN DFPT permittivity and Born charges with their ground state (4 atoms, 196 k-points, 1,152-point k-mesh for the density and further k-points of its own for the field's response): 30 s on 4 vCPUs (AMD EPYC).", "phonopy, phonon spectrum and thermal properties from given force constants (4 atoms): 2 s on 4 vCPUs (AMD EPYC).", "phonopy, phonon density of states from given force constants (4 atoms): 2 s on 4 vCPUs (AMD EPYC).", "phonopy, phonon dispersion from given force constants (4 atoms): 2 s on 4 vCPUs (AMD EPYC).", "Together these used 2.4 vCPU-hours."]}}